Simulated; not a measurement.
{"fragment": "Al", "formula": "Al", "face": "Rh(211)", "about": "Part of a network of reactions for the thermal atomic layer deposition of Rh on itself. The slab was cut from the crystal at rev-vdW-DF2's lattice (a = 3.811 Å), and is 8.4 Å thick, with its lowest 50% of atoms held. It has (111) terraces three atoms wide, between (100) steps. In rev-vdW-DF2's tests of this slab with Cl, CO and an adatom, a finer k-mesh than the energies' moved an energy of adsorption by up to 0.02 eV (1.3%), a wider cell (where the site was the same) by 0.006 eV (0.4%), and more held layers by 0.03 eV (1.7%), where the percentages are of those energies' mean size. The clean slab has no moment in rev-vdW-DF2, but r²SCAN+rVV10 has a magnetic state that is 2 meV an atom lower, which isn't used.", "method": "Plane-wave PAW DFT. rev-vdW-DF2 made the structures and vibrations, from starts that learned potentials proposed, and r²SCAN+rVV10, optB88-vdW and RPBE are single points on those structures. optB88-vdW is close kin to rev-vdW-DF2, so their agreement shows little, and RPBE has no dispersion, so it binds large fragments too weakly. A star marks what is adsorbed. Each fragment is alone in its cell on a clean face, where a film that grows is crowded and rough. Energies are electronic, with no zero-point energy unless they say so. The slab is Rh72, with its lowest 36 atoms held, in a cell of 1.07 nm² by 22.5 Å, with a dipole correction. Its k-mesh is 2×2 shifted for structures and 3×3 for energies, which are extrapolated from a Gaussian smearing of 0.2 eV. Each energy had a search for lower electronic states. rev-vdW-DF2's also tested for a magnet, and the other methods have spin only where it found one. Free molecules and solids were relaxed in rev-vdW-DF2 too, in cells and meshes of their own, and each method has one cutoff for them and the slab. Atoms count as bonded within 1.22 times the sum of their covalent radii plus 0.1 Å, and hollows of different stacking aren't told apart. Wavenumbers are with the slab held still, so by the reduced mass the stretch of a bond to one of its atoms is too low, by up to about half where that atom is much the lighter.", "search": "The learned potential PET-MAD relaxed 32 starts, which were made by docking it at random sites. Another learned potential relaxed 48 more starts. DFT relaxed 2 of the proposed structures.", "known_errors": ["Against 9 binding energies of H, O and small molecules on Ru, Rh and Ir, derived from measurements, the mean absolute error was 0.33 eV (29% of the mean size) in rev-vdW-DF2, 0.49 (43%) in r²SCAN+rVV10, 0.33 (29%) in optB88-vdW and 0.29 (25%) in RPBE. In rev-vdW-DF2, all of them were too strong. RPBE's error is mostly that of NH₃ and two alkanes, which it binds too weakly or not at all. In rev-vdW-DF2, 7 differences between them of over 0.2 eV (0.61 on average) were 25% off, and 100% had the right sign. So rev-vdW-DF2 missed our pass mark (0.2 eV and 25%, with differences under 50% off and 85% right in sign). Trends between faces are barely tested. No measured case had a halogen, a precursor or a large ligand, or was on Mo or a compound.", "A random 75 early fragments were searched again, about three times as hard and from another seed. In rev-vdW-DF2 that found a state over 0.1 eV lower (3% of a mean formation energy) in 6 of them, by at most 0.8 eV. The larger ones among them had had about 50 to 65 starts on PET-MAD, where later ones have 112."], "formation_energy_eV": {"reaction": "Al(solid) → Al*", "rev-vdW-DF2": -2.13, "r²SCAN+rVV10": -2.21, "optB88-vdW": -2.16, "RPBE": -1.81, "range": "0.40 eV, 19% of their mean size (0.08 eV without RPBE)", "signs": "agree"}, "in_rev-vdW-DF2": {"bonded": "Al to 5 Rh", "bonds_to_the_slab_Å": {"Al1–Rh(s)": [2.48, 2.48, 2.57, 2.57, 2.62]}, "bader_charge_e": 1.36, "work_function_eV": {"clean": 5.15, "with_it": 5.03}, "d_band_centre_of_the_bonded_atoms_when_clean_eV": -1.76, "largest_move_of_a_slab_atom_Å": 0.1, "wavenumbers_cm-1": "197 214 278", "poses_and_their_eV_above_it_on_the_structures_mesh": [["Al to 5 Rh", 0.0], ["Al to 4 Rh", 0.56]], "structure_Å": "Al1 0.00 0.00 0.62; Rh(s) -0.99 0.99 -1.42; Rh(s) 1.17 -0.77 -1.42; Rh(s) 1.46 1.78 -0.62; Rh(s) -2.38 -0.77 0.03; Rh(s) -0.27 -2.48 0.03"}, "run_times": ["a search for a fragment's poses with the learned potential PET-MAD (73 atoms): 61 s on 16 vCPUs (AMD EPYC).", "relaxations with a learned potential, and not DFT (73 atoms): 4 s on one shared H100.", "rev-vdW-DF2 relaxation of a slab, 3 runs (72 to 73 atoms): 34 to 221 s each on 16 vCPUs (AMD EPYC, Intel Xeon).", "rev-vdW-DF2 single point on a slab, with a search for lower electronic states, 3 runs (72 to 73 atoms): 15 to 569 s each on 16 vCPUs (AMD EPYC).", "r²SCAN+rVV10 single point on a slab, with a search for lower electronic states, 2 runs (72 to 73 atoms): 136 to 139 s each on 16 vCPUs (AMD EPYC).", "optB88-vdW single point on a slab, with a search for lower electronic states, 2 runs (72 to 73 atoms): 33 to 67 s each on 16 vCPUs (AMD EPYC).", "RPBE single point on a slab, with a search for lower electronic states, 2 runs (72 to 73 atoms): 38 to 66 s each on 16 vCPUs (AMD EPYC, Intel Xeon).", "rev-vdW-DF2 force constants of an adsorbate by finite differences in the DFT code (73 atoms): 96 s on 16 vCPUs (AMD EPYC)."]}